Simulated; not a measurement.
{"formula": "BaCa2Pt9", "space_group": "R-3m", "property": "optical response and colour of a metal", "method": {"name": "r²SCAN", "program": "dft", "known_error": "In our tests on 21 metals, its reflectance near 633 nm missed the measured one by 4 percentage points in the median, but by 19 to 28 in copper, TiN and AuAl₂, and in an earlier test by 38 in VN."}, "notes": ["The spectrum is that of independent particles, without local fields or spin–orbit coupling. The free electrons' damping isn't calculated, but taken as 0.1 eV. The transitions between bands are smeared by 0.1 eV, and their lifetimes, which would smooth peaks and dips, are left out.", "A reflectance is a flat surface's at normal incidence, and the colour is that of its mirror reflection in daylight. They and ε are means over polarisations. The film is free-standing and has that mean ε, and the sunlight is AM1.5G. The sphere is far smaller than the wavelength, and a value for a range is a mean over photon energy.", "The lowest plasmon is taken as the first energy at which ε₁ rises through zero with an ε₂ under 2, or under 5 if that zero is sharp."], "structure": {"cell": {"a": 5.471, "c": 26.322}, "sites": [["Ba", "3a", 0, 0, 0], ["Ca", "6c", 0, 0, 0.1418], ["Pt", "3b", 0, 0, 0.5], ["Pt", "6c", 0, 0, 0.3315], ["Pt", "18h", 0.1653, 0.8347, 0.2482]], "relaxed_in": "r²SCAN", "starting_structure": "a calculated one from the Alexandria database"}, "values": {"unscreened_plasma_energy_of_free_electrons_eV": 3.45, "least_unscreened_plasma_energy_over_polarisations_eV": 2.17, "polarisation_of_plasmon_and_onset": "across c", "lowest_plasmon_eV": null, "interband_onset_eV": null, "reflectance_percent": {"450 nm": 55, "550 nm": 63, "633 nm": 62, "650 nm": 62}, "permittivity_at_633_nm": {"ε1": -7.0, "ε2": 27}, "interband_ε2": {"0.5 eV": 59, "0.75 eV": 54, "1 eV": 45, "1.25 eV": 42, "1.5 eV": 33, "2 eV": 26, "3 eV": 12, "5 eV": 5.7}, "plasmonic_quality_−ε1/ε2_at_633_nm": 0.26, "colour_CIELAB": {"L*": 83, "a*": -2, "b*": 7, "C*": 7}, "sunlight_absorbed_by_an_opaque_piece_percent": 37, "daylight_through_a_10_nm_film_percent": 20, "width_of_hyperbolic_range_eV": 0.0, "absorption_of_a_small_sphere_in_water_um2_per_um3": {"400 to 700 nm": 16, "700 to 1350 nm": 4.2}, "mean_interband_ε2_from_800_to_2500_nm": 46}, "ground_state": {"method": "r²SCAN", "program": "dft", "energy_above_hull_meV_per_atom": 0, "magnetic_order": "none"}, "notes_on_the_results": {"notes": ["The free electrons' plasma energy is 3.45 eV (3.9 across c and 2.2 along c). The plasmon is given for light polarised across c, where the crystal conducts best. That polarisation's ε₁ first rises through zero at 6.17 eV, but with an ε₂ of 3.9 that is too damped to count as a plasmon. With such a loss a zero counts only if its width is under a fifth of its energy, and this one's width is 3.83 eV. That polarisation has no plasmon up to 24 eV.", "For light polarised across c, the ε₂ of the transitions between bands is already over 1 at 0.3 eV, the lowest energy that is looked at, so no onset is given.", "At 633 nm, by axis, ε is −2.9 + 23i across c and −15 + 35i along c. Depending on the polarisation, it reflects 58% across c and 70% along c, a contrast of 12 points.", "The absorption of a small sphere of it in water has no strong, clear peak between 0.5 and 5 eV, but rises to 84 μm² per μm³ by 5 eV. The sphere's plasmon needs ε₁ near −3.5 and a small ε₂.", "From 0.3 eV, the lowest energy that is looked at, to 1.23 eV, ε₁ is negative for one polarisation and positive for another, and that is the widest of several such stretches. But to count as hyperbolic it has to be larger in size than ε₂ in both, and no such range is 0.05 eV wide. Within that stretch it comes nearest at 0.45 eV, where ε is −54 + 80i across c and 42 + 62i along c."]}, "run_times": {"this_property": ["r²SCAN single point with independent-particle optics (12 atoms, 256 k-points, 224 bands, k·p interpolation between the k-points): 2.7 min on 4 vCPUs (AMD EPYC)."]}}